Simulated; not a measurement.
{"formula": "ErCu4Al8", "space_group": "I4/mmm", "property": "surface energy and work function", "of": {"face": "(1 1 0)", "termination": "half a plane of ErCu2, with 2 Al at 1.35 Å beneath it as cut"}, "method": {"name": "r²SCAN on a slab", "program": "our DFT code", "known_error": "In our r²SCAN tests, work functions were 0.2 eV too low on average and up to 0.7 (37 faces of 16 crystals), and five elements' mean surface energies within 21% of measurement; compounds' are untested."}, "notes": ["The surface stress is rough: in our test on one face of a metal, it went from 0.8 to 1.9 N/m with the mesh and the thickness.", "The cut leaves half of one plane on each side, and a face that ends in a whole plane can have very different values.", "The cut breaks 25.5 Cu–Al (2.54 to 2.66 Å), 19.2 Er–Al (3.04 to 3.18 Å), 9.6 Er–Cu (3.34 Å), 6.4 Al–Al (2.70 Å) and 3.2 Cu–Cu (2.54 Å) bonds per nm², for the two new faces together.", "The slab is bare and stoichiometric. A learned potential (PET-OMat) chose its cut and starting positions, from which r²SCAN relaxed it. A reconstruction may have been missed, and no other thickness was tried.", "The remaining notes are on the crystal's structure and ground state.", "Er is calculated as trivalent, with its 4f electrons held in the core, so their moment and levels are left out. Its PAW file is pslibrary's, regenerated with an added f projector that was set by agreement with VASP."], "structure": {"cell": {"a": 8.725, "c": 5.078}, "sites": [["Er", "2a", 0, 0, 0], ["Cu", "8f", 0.25, 0.25, 0.25], ["Al", "8i", 0.348, 0, 0], ["Al", "8j", 0.2815, 0.5, 0]], "relaxed_in": "r²SCAN", "starting_structure": "a calculated one from the Materials Project", "slab": {"atoms": 52, "thickness_A": 12.3, "surface_cell": {"a": 6.67, "b": 9.8, "gamma": 73.4}}}, "values": {"surface_energy_J_per_m2": 1.51, "work_function_eV": 3.66, "tensile_surface_stress_averaged_over_directions_N_per_m": 1.0, "outer_atoms_move_out_from_slab_middle_A": {"Cu": -0.31, "Er": -0.22}}, "ground_state": {"method": "r²SCAN", "program": "our DFT code", "energy_above_hull_meV_per_atom": 0, "magnetic_order_without_4f_moments": "none"}, "notes_on_the_results": {"notes": ["Another cut of this face gives 1.5 J/m², as the mean of its two sides.", "Another cut of this face gives 1.43 J/m², as the mean of its two sides."]}, "run_times": {"this_property": ["The learned potential PET-OMat, first guess at the structure, which DFT may not use (13 atoms): 12 s on 4 vCPUs (AMD EPYC).", "The learned potential PET-OMat, screening and relaxations of candidate slabs, 3 runs (at most 112 atoms): from 38 s (1 face) to 2.7 min (12 faces) on 16 vCPUs, summing to 4.6 min.", "Our DFT code, r²SCAN relaxation in a fixed cell, 7 runs (cell with vacuum): from 36 s (26 atoms, 64 k-points, 4 steps) to 3.0 min (78 atoms, 18 k-points, 5 steps) on 16 vCPUs (AMD EPYC), summing to 11 min.", "Our DFT code, r²SCAN single point, 14 runs: from 11 s (13 atoms, 11×11×11 k-mesh) to 5.6 min (78 atoms, 45 k-points, cell with vacuum) on 16 vCPUs (AMD EPYC), summing to 20 min.", "Together these used 9.5 vCPU-hours.", "These runs were for 7 cuts of its faces together."]}}